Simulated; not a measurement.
{"formula": "CsSmGeSe4", "space_group": "P2_12_12_1", "property": "relaxed structure and ground state", "method": {"name": "r²SCAN+rVV10", "program": "our DFT code", "in_general": "The crystal is relaxed with density functional theory in our DFT code, a plane-wave PAW code, using r²SCAN+rVV10, with spin. That is r²SCAN, a meta-GGA functional, with the nonlocal rVV10 term for dispersion forces. DFT starts from a learned potential's guess (PET-MAD or PET-OMat) where that lies near the starting structure, and from the starting structure too where the guess goes far. A few collinear magnetic orders are tried wherever a moment survives, and the relaxation keeps the starting symmetry unless such an order lowers it. All this is at 0 K, for perfectly ordered crystals, without zero-point energy, spin–orbit coupling or a Hubbard U.", "caveats": ["Sm's empty 4f level may really lie below the conduction band, and narrow the gap.", "Holding 4f in the core leaves false steps in formation energy. Beyond La's own error against measurement, our sesquioxides in plain r²SCAN are bound too weakly by 0.4 eV for each Pr, 0.25 for Nd and 0.1 for Sm, and too strongly by up to 0.1 for Tb to Er and 0.2 for Tm.", "The steps are smaller in alloys. The energy above competing phases mostly cancels these steps. A frozen 4f shell overstates the lanthanides' contraction. In our r²SCAN tests against measured cells, insulators' volumes were typically 2% too large with Pr or Nd and 1 to 2% too small with Dy to Tm, against 0.5% too large with Y, La or Lu.", "Our PAW files hold the 4f electrons of Sm in the core, as those of a trivalent ion, so its 4f moments and levels are left out unless a method treats that shell by name."]}, "notes": ["Sm is calculated as trivalent, with its 4f electrons held in the core, so their moment and levels are left out. Its PAW file is pslibrary's, regenerated by Quantum ESPRESSO 7.5's atomic code with an added f projector that was set by agreement with VASP.", "Holding 4f in the core leaves false steps in formation energy. Beyond La's own error against measurement, our sesquioxides in plain r²SCAN are bound too weakly by 0.4 eV for each Pr, 0.25 for Nd and 0.1 for Sm, and too strongly by up to 0.1 for Tb to Er and 0.2 for Tm. Gd's and Lu's, with 4f in the valence, are 0.15 and 0.2 too weak on that scale. The steps are smaller in alloys. The energy above competing phases mostly cancels these steps. A frozen 4f shell overstates the lanthanides' contraction. In our r²SCAN tests against measured cells, insulators' volumes were typically 2% too large with Pr or Nd and 1 to 2% too small with Dy to Tm, against 0.5% too large with Y, La or Lu. Sm's empty 4f level may really lie below the conduction band, and narrow the gap."], "values": {"volume_Å3_per_atom": 30.97, "density_g_per_cm3": 5.15, "band_gap_eV": 2.05, "least_direct_gap_eV": 2.1, "magnetic_order_without_4f_moments": "none"}, "structure": {"cell": {"a": 6.713, "b": 7.075, "c": 18.255}, "sites": [["Cs", "4a", -0.0012, 0.0085, 0.0304], ["Sm", "4a", 0.2066, 0.5165, 0.7265], ["Ge", "4a", 0.2113, 0.0186, 0.336], ["Se", "4a", 0.0541, 0.7385, 0.8568], ["Se", "4a", 0.0636, 0.5154, 0.0867], ["Se", "4a", 0.0953, 0.2574, 0.8498], ["Se", "4a", 0.1037, 0.0812, 0.2161]], "relaxed_in": "r²SCAN+rVV10", "starting_structure": "a measured one from the Crystallography Open Database", "before_relaxation": {"space_group": "P2_12_12_1", "cell": {"a": 6.707, "b": 7.067, "c": 18.334}, "sites": [["Cs", "4a", 0.007, 0.0073, 0.0307], ["Sm", "4a", 0.2068, 0.5184, 0.7265], ["Ge", "4a", 0.2108, 0.0177, 0.3356], ["Se", "4a", 0.0556, 0.7395, 0.8564], ["Se", "4a", 0.0641, 0.5145, 0.0879], ["Se", "4a", 0.0958, 0.2576, 0.8492], ["Se", "4a", 0.1034, 0.0794, 0.2161]]}}, "measured": ["Measured at 298 K: a = 6.707 Å, b = 7.067 Å and c = 18.334 Å (Martin and Dorhout, Inorganic Chemistry, 2003; COD 4310304). The relaxed volume is 0.2% smaller. In the measured cell, the relaxed fractional coordinates put every atom within 0.06 Å of its measured place."], "notes_on_the_results": {"notes": ["Relaxed CsSmGeSe₄: space group P2_12_12_1, 28 atoms in the primitive cell, 30.97 Å³ per atom, 5.15 g/cm³", "Neighbours: Cs has 9 Se at 3.50 to 4.36 Å and 1 Ge at 4.05 Å [1 more Se at 4.60 Å]. Sm has 7 Se at 2.95 to 3.12 Å. Ge has 4 Se (1 at 2.32, 1 at 2.35 and 2 at 2.36 Å) [GeSe₄ tetrahedron, angles 103 to 116°]. Se1 and Se3 have 1 Ge at 2.36 Å, 2 Sm at 2.99 to 3.04 Å and 2 Cs at 3.72 to 4.03 Å. Se2 has 1 Ge at 2.32 Å, 1 Sm at 2.99 Å and 4 Cs (3 at 3.62 to 3.76 and 1 at 4.36 Å). Se4 has 1 Ge at 2.35 Å, 2 Sm at 2.95 and 3.12 Å and 1 Cs at 3.50 Å. The shortest Sm–Ge distance is 3.52 Å.", "DFT ends in this structure both from the starting structure and from a learned potential's guess.", "Formation energy: −1.370 eV per atom, from bcc Cs (space group Im-3m), rhombohedral Sm (space group R-3m), Ge (space group Fd-3m) and trigonal Se (space group P3_121).", "Magnetism: no moments survive from a start with parallel spins. Sm's 4f moment is left out, since its 4f electrons are held in the core.", "Band gap (r²SCAN+rVV10): 2.05 eV, indirect, from Γ to the zone-boundary point k = (0.5, 0, 0). The least direct gap is 2.10 eV, at Γ. Here k is in the reciprocal axes of the conventional cell."]}, "run_times": {"this_calculation": ["The learned potential PET-OMat, first guess at the structure, which DFT may not use (28 atoms): 8 s on 4 vCPUs (AMD EPYC).", "Our DFT code, r²SCAN+rVV10 single point, 3 runs (28 atoms): from 14 s (12 k-points, spin-polarised) to 86 s (50 k-points) on 16 vCPUs, summing to 2.7 min.", "Our DFT code, r²SCAN+rVV10 relaxation, 2 runs (28 atoms): 21 s (12 k-points, 7 steps) and 34 s (8 k-points, 5 steps) on 16 vCPUs.", "Our DFT code, r²SCAN+rVV10 single point with band energies, 2 runs (28 atoms, 12 k-points): 42 s (bands at 15 k-points) and 2.0 min (bands at 34 k-points) on 16 vCPUs (Intel Xeon).", "Together these used 1.7 vCPU-hours."]}}